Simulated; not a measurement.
{"formula": "WFe14Ge", "space_group": "Cmmm", "property": "plasma frequency and Fermi velocity", "method": {"name": "r²SCAN", "program": "The DFT code and BoltzTraP2 26.3.1", "known_error": "In our tests on 28 metals, its plasma frequencies missed the measured ones by 13% in the median and were mostly too high, most of all in the magnets Fe and FeSn, at 1.7 and 2.6 times the measured."}, "notes": ["BoltzTraP2 interpolated the bands from 455 irreducible k-points. The sums over the Fermi surface are at 300 K, without spin–orbit coupling. The plasma frequency is Drude's, unscreened. All electrons are taken to have one mean free path λ, which isn't calculated. Correlations that make electrons heavier are left out.", "These are the figures of the magnetic order that is given, and can change much with that order.", "The remaining notes are on the crystal's structure and ground state.", "r²SCAN puts the magnetic metals Cr, Fe and Co too low in energy beside many of their compounds, so one that has been made can seem unstable, most of all where that element is among its competing phases.", "r²SCAN can give a metal moments that are too large, or that the real one lacks, and can choose the wrong order."], "values": {"plasma_frequency_eV": 3.34, "rms_fermi_velocity_1e5_m_per_s": 2.93, "resistivity_times_mean_free_path_1e-16_ohm_m2": 15.1, "lowest_plasma_frequency_eV": 2.52, "highest_plasma_frequency_eV": 3.74, "resistivity_times_mean_free_path_along_best_axis_1e-16_ohm_m2": 12.1, "resistivity_times_mean_free_path_along_worst_axis_1e-16_ohm_m2": 23.5, "spin_polarisation_of_current_percent": 37}, "structure": {"cell": {"a": 5.817, "b": 8.138, "c": 8.137}, "sites": [["W", "2a", 0, 0, 0], ["Fe", "2c", 0.5, 0, 0.5], ["Fe", "2d", 0, 0, 0.5], ["Fe", "4e", 0.25, 0.25, 0], ["Fe", "4f", 0.25, 0.25, 0.5], ["Fe", "8n", 0, 0.2513, 0.2501], ["Fe", "8o", 0.249, 0, 0.2571], ["Ge", "2b", 0.5, 0, 0]], "relaxed_in": "r²SCAN", "starting_structure": "a calculated one from the Alexandria database"}, "ground_state": {"method": "r²SCAN", "program": "dft", "energy_above_hull_meV_per_atom": 62, "magnetic_order": "ferrimagnetic"}, "notes_on_the_results": {"notes": ["The plasma frequency is 3.74 eV along b, 3.62 along a and 2.52 along c, with a root mean square of 3.34.", "The resistivity times λ is 12.1 × 10⁻¹⁶ Ω m² along a, 13.5 along b and 23.5 along c, with a harmonic mean of 15.1.", "The mean plasma frequency is 2.77 eV for the majority spin and 1.87 eV for the minority spin, which add in squares. In these sums the two spins have 0.20 and 0.39 states per eV and atom, with root-mean-square velocities of 4.17 and 2.02 × 10⁵ m/s. With one relaxation time, the current's spin polarisation is 37%, in favour of the majority spin."]}, "run_times": {"this_property": ["r²SCAN single point with band energies, 8 runs (16 atoms, 1,024 k-points, spin-polarised): from 53 s (bands at 160 k-points) to 2.0 min (bands at 228 k-points) on 16 vCPUs, summing to 11 min.", "BoltzTraP2, band interpolation and Boltzmann transport, 3 runs (16 atoms, 25 bands): from 6 s (78 irreducible k-points) to 8 s (193 irreducible k-points) on 4 vCPUs (Intel Xeon), summing to 21 s.", "Together these used 2.8 vCPU-hours."]}}